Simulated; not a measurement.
{"formula": "C10H22O4SeSn2", "space_group": "P-1", "property": "electric field gradients and quadrupole couplings", "method": {"name": "r²SCAN+rVV10", "program": "dft", "known_error": "In our tests on 74 crystals, 83 quadrupole couplings of various elements lay typically 10% from the measured ones, and within 25% four times in five, though small ones can be far off."}, "notes": ["The gradients are for atoms at rest. Vzz is the tensor's principal value of largest size. A coupling is the size of eQVzz/h, for the isotope's tabulated quadrupole moment Q (Stone, IAEA, INDC(NDS)-0833, 2021). A site's number counts its element's sites in the structure's order.", "Spin–orbit coupling is left out, which can move the gradients at and beside Sn. In our tests it moved some heavy elements' by next to nothing, and Bi's in Bi₂Se₃ by over half.", "Our tests had no ²H. Where water or a CH₃, NH₃ or NH₄ group turns, a measured coupling is an average, and can be far smaller.", "The remaining notes are on the crystal's structure and ground state.", "The gap in r²SCAN+rVV10 is typically 20 to 30% too narrow, by our tests."], "caution": "Some of these results are doubtful; see the notes after them.", "structure": {"cell": {"a": 8.093, "b": 9.909, "c": 10.769, "alpha": 99.57, "beta": 100.98, "gamma": 110.69}, "sites": [["Sn", "2i", 0.1286, 0.4675, 0.2924], ["Sn", "2i", 0.3024, 0.097, 0.7596], ["H", "2i", 0.0788, 0.6023, 0.953], ["H", "2i", 0.0575, 1.0026, 0.2535], ["H", "2i", 0.0493, 0.7074, 0.2742], ["H", "2i", 0.0639, 0.9864, 0.8974], ["H", "2i", 0.0254, 0.7562, 0.9291], ["H", "2i", 0.0626, 0.1612, 0.8769], ["H", "2i", 0.1276, 0.2467, 0.405], ["H", "2i", 0.1385, 0.3998, 0.0381], ["H", "2i", 0.1392, -0.0146, 0.4981], ["H", "2i", 0.1221, 0.7133, 0.441], ["H", "2i", 0.1697, 0.4081, 0.5288], ["H", "2i", 0.2881, 0.7698, 0.3518], ["H", "2i", 0.3505, 0.3931, 0.4637], ["H", "2i", 0.3713, 1.0088, 0.5314], ["H", "2i", 0.3495, 0.7272, 0.1054], ["H", "2i", 0.362, 0.592, 0.8801], ["H", "2i", 0.3158, 0.1672, 0.5297], ["H", "2i", 0.3612, 0.9088, 0.1648], ["H", "2i", 0.4241, 0.666, 0.5885], ["H", "2i", 0.4215, 0.391, 0.0321], ["H", "2i", 0.436, 0.8689, 0.0237], ["H", "2i", 0.4992, 0.8643, 0.6418], ["C", "2i", 0.0305, 0.3646, 0.0874], ["C", "2i", 0.0643, 0.0561, 0.8292], ["C", "2i", 0.151, 0.6921, 0.3466], ["C", "2i", 0.204, 0.3668, 0.4412], ["C", "2i", 0.262, 0.7365, 0.6999], ["C", "2i", 0.2784, 0.0604, 0.5545], ["C", "2i", 0.4291, 0.8455, 0.1184], ["C", "2i", 0.4407, 0.7586, 0.667], ["C", "2i", 0.4657, 0.4438, 0.7869], ["C", "2i", 0.4941, 0.5939, 0.87], ["O", "2i", 0.1567, 0.6016, 0.6853], ["O", "2i", 0.2234, 0.8447, 0.7412], ["O", "2i", 0.3328, 0.3359, 0.8], ["O", "2i", 0.432, 0.5724, 0.2826], ["Se", "2i", 0.3726, 0.2261, 0.1783]], "relaxed_in": "r²SCAN+rVV10", "starting_structure": "a measured one from the Crystallography Open Database"}, "values": {"sites": {"Sn1": {"Vzz_1e21_V_per_m2": 50.5, "asymmetry": 0.1}, "Sn2": {"Vzz_1e21_V_per_m2": 50.2, "asymmetry": 0.1}, "H1": {"Vzz_1e21_V_per_m2": 2.93, "asymmetry": 0.03, "isotope": "2H", "quadrupole_coupling_size_MHz": 0.203, "highest_NQR_line_MHz": 0.153}, "H2": {"Vzz_1e21_V_per_m2": 2.9, "asymmetry": 0.02, "isotope": "2H", "quadrupole_coupling_size_MHz": 0.2, "highest_NQR_line_MHz": 0.151}, "H3": {"Vzz_1e21_V_per_m2": 2.87, "asymmetry": 0.02, "isotope": "2H", "quadrupole_coupling_size_MHz": 0.198, "highest_NQR_line_MHz": 0.15}, "H4": {"Vzz_1e21_V_per_m2": 2.93, "asymmetry": 0.02, "isotope": "2H", "quadrupole_coupling_size_MHz": 0.202, "highest_NQR_line_MHz": 0.153}, "H5": {"Vzz_1e21_V_per_m2": 2.92, "asymmetry": 0.03, "isotope": "2H", "quadrupole_coupling_size_MHz": 0.202, "highest_NQR_line_MHz": 0.153}, "H6": {"Vzz_1e21_V_per_m2": 2.91, "asymmetry": 0.03, "isotope": "2H", "quadrupole_coupling_size_MHz": 0.201, "highest_NQR_line_MHz": 0.152}, "H7": {"Vzz_1e21_V_per_m2": 2.92, "asymmetry": 0.02, "isotope": "2H", "quadrupole_coupling_size_MHz": 0.202, "highest_NQR_line_MHz": 0.153}, "H8": {"Vzz_1e21_V_per_m2": 2.92, "asymmetry": 0.04, "isotope": "2H", "quadrupole_coupling_size_MHz": 0.202, "highest_NQR_line_MHz": 0.153}, "H9": {"Vzz_1e21_V_per_m2": 2.91, "asymmetry": 0.03, "isotope": "2H", "quadrupole_coupling_size_MHz": 0.201, "highest_NQR_line_MHz": 0.152}, "H10": {"Vzz_1e21_V_per_m2": 2.92, "asymmetry": 0.03, "isotope": "2H", "quadrupole_coupling_size_MHz": 0.202, "highest_NQR_line_MHz": 0.153}, "H11": {"Vzz_1e21_V_per_m2": 2.8, "asymmetry": 0.03, "isotope": "2H", "quadrupole_coupling_size_MHz": 0.193, "highest_NQR_line_MHz": 0.147}, "H12": {"Vzz_1e21_V_per_m2": 2.93, "asymmetry": 0.04, "isotope": "2H", "quadrupole_coupling_size_MHz": 0.203, "highest_NQR_line_MHz": 0.154}, "H13": {"Vzz_1e21_V_per_m2": 2.94, "asymmetry": 0.03, "isotope": "2H", "quadrupole_coupling_size_MHz": 0.203, "highest_NQR_line_MHz": 0.154}, "H14": {"Vzz_1e21_V_per_m2": 2.93, "asymmetry": 0.02, "isotope": "2H", "quadrupole_coupling_size_MHz": 0.203, "highest_NQR_line_MHz": 0.153}, "H15": {"Vzz_1e21_V_per_m2": 2.93, "asymmetry": 0.02, "isotope": "2H", "quadrupole_coupling_size_MHz": 0.202, "highest_NQR_line_MHz": 0.153}, "H16": {"Vzz_1e21_V_per_m2": 2.79, "asymmetry": 0.05, "isotope": "2H", "quadrupole_coupling_size_MHz": 0.193, "highest_NQR_line_MHz": 0.147}, "H17": {"Vzz_1e21_V_per_m2": 2.89, "asymmetry": 0.03, "isotope": "2H", "quadrupole_coupling_size_MHz": 0.2, "highest_NQR_line_MHz": 0.151}, "H18": {"Vzz_1e21_V_per_m2": 2.92, "asymmetry": 0.02, "isotope": "2H", "quadrupole_coupling_size_MHz": 0.202, "highest_NQR_line_MHz": 0.152}, "H19": {"Vzz_1e21_V_per_m2": 2.79, "asymmetry": 0.03, "isotope": "2H", "quadrupole_coupling_size_MHz": 0.193, "highest_NQR_line_MHz": 0.146}, "H20": {"Vzz_1e21_V_per_m2": 2.63, "asymmetry": 0.04, "isotope": "2H", "quadrupole_coupling_size_MHz": 0.182, "highest_NQR_line_MHz": 0.138}, "H21": {"Vzz_1e21_V_per_m2": 2.86, "asymmetry": 0.03, "isotope": "2H", "quadrupole_coupling_size_MHz": 0.197, "highest_NQR_line_MHz": 0.15}, "H22": {"Vzz_1e21_V_per_m2": 2.8, "asymmetry": 0.02, "isotope": "2H", "quadrupole_coupling_size_MHz": 0.194, "highest_NQR_line_MHz": 0.146}, "C1": {"Vzz_1e21_V_per_m2": 0.23, "asymmetry": 0.99}, "C2": {"Vzz_1e21_V_per_m2": -0.33, "asymmetry": 0.68}, "C3": {"Vzz_1e21_V_per_m2": -0.121, "asymmetry": 0.11}, "C4": {"Vzz_1e21_V_per_m2": 0.46, "asymmetry": 0.86}, "C5": {"Vzz_1e21_V_per_m2": 3.79, "asymmetry": 0.37}, "C6": {"Vzz_1e21_V_per_m2": -0.34, "asymmetry": 0.52}, "C7": {"Vzz_1e21_V_per_m2": 0.29, "asymmetry": 0.89}, "C8": {"Vzz_1e21_V_per_m2": 2.21, "asymmetry": 0.49}, "C9": {"Vzz_1e21_V_per_m2": 3.91, "asymmetry": 0.35}, "C10": {"Vzz_1e21_V_per_m2": 2.23, "asymmetry": 0.36}, "O1": {"Vzz_1e21_V_per_m2": -10.9, "asymmetry": 0.9, "Vzz_axis": "at 83° to its shortest bond (to C)", "isotope": "17O", "quadrupole_coupling_size_MHz": 6.75, "highest_NQR_line_MHz": 1.82}, "O2": {"Vzz_1e21_V_per_m2": -12.6, "asymmetry": 0.71, "Vzz_axis": "at 86° to its shortest bond (to C)", "isotope": "17O", "quadrupole_coupling_size_MHz": 7.78, "highest_NQR_line_MHz": 2.16}, "O3": {"Vzz_1e21_V_per_m2": -10.7, "asymmetry": 0.92, "Vzz_axis": "at 82° to its shortest bond (to C)", "isotope": "17O", "quadrupole_coupling_size_MHz": 6.64, "highest_NQR_line_MHz": 1.78}, "O4": {"Vzz_1e21_V_per_m2": -13.2, "asymmetry": 0.57, "Vzz_axis": "at 87° to its shortest bond (to C)", "isotope": "17O", "quadrupole_coupling_size_MHz": 8.16, "highest_NQR_line_MHz": 2.32}, "Se": {"Vzz_1e21_V_per_m2": -64.7, "asymmetry": 0.46}}}, "ground_state": {"method": "r²SCAN+rVV10", "program": "dft", "energy_above_hull_meV_per_atom": 173, "magnetic_order": "none"}, "notes_on_the_results": {"notes": ["By Löwdin's projections, O1's p orbital along the axis of Vzz holds 1.79 electrons, and the two across it 1.52 each on average; O2's p orbital along the axis of Vzz holds 1.82 electrons, and the two across it 1.51 each on average; O4's p orbital along the axis of Vzz holds 1.83 electrons, and the two across it 1.51 each on average. These counts move charge from anions to cations, so they compare only between sites with like neighbours, and to about 0.03 electron. In our tests such counts followed large changes of a gradient, but not always those of about 10%.", "Where the asymmetry is near 1, Vzz's sign and axis say little.", "The remaining notes are on the crystal's structure and ground state.", "Its volume ends 10% smaller and its cell's c ends 6% shorter than in the measured structure from which it began. The calculation leaves out thermal and zero-point expansion."]}, "run_times": {"this_property": ["r²SCAN+rVV10 single point with electric field gradients (78 atoms, 60 k-points): 38 s on 16 vCPUs (AMD EPYC).", "r²SCAN+rVV10 single point (78 atoms, 60 k-points): 66 s on 16 vCPUs (AMD EPYC).", "Together these used 28 vCPU-minutes."]}}